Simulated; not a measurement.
{"formula": "Sr3CaHf4O12", "space_group": "Pm", "property": "refractive index and optical absorption", "method": {"name": "r²SCAN by independent particles, moved to HSE06's gap, without excitons, local fields, phonons or spin–orbit coupling", "program": "dft", "known_error": "In our tests on 54 crystals with direct gaps over 1.2 eV, it missed the refractive index measured below the gap by 3% on average, while Abbe numbers were about a quarter too high, and absorption near the edge was often only half the measured."}, "notes": ["The remaining notes are on the crystal's structure and ground state.", "The gap in r²SCAN is typically 20 to 30% too narrow, by our tests."], "caution": "Some of these results are doubtful; see the notes after them.", "values": {"refractive_index_at_long_wavelengths": 1.95, "electronic_permittivity": 3.82, "refractive_index_at_589_nm": 1.99, "refractive_index_at_589_nm_by_polarisation": {"along b": 1.98, "at 23° from c": 1.98, "at 23° from a": 1.99}, "birefringence_at_long_wavelengths": 0.012, "birefringence_at_589_nm": 0.013, "abbe_number": 45, "onset_of_direct_absorption_at_1_per_μm_eV": 6.04, "onset_above_band_gap_eV": 0.14, "onset_of_direct_absorption_at_10_per_μm_eV": 6.37, "direct_absorption_at_589_nm_per_μm": 0, "efficiency_of_an_ideal_solar_cell_0.5_μm_thick_by_direct_absorption_percent": 0.0}, "structure": {"cell": {"a": 5.718, "b": 8.121, "c": 5.782, "beta": 90.16}, "sites": [["Sr", "1a", 0, 0, 0], ["Sr", "1a", 0.4846, 0, 0.507], ["Sr", "1b", 0.4981, 0.5, 0.4436], ["Ca", "1b", 0.9856, 0.5, 0.9306], ["Hf", "2c", 0.4928, 0.2525, 0.9738], ["Hf", "2c", 0.9938, 0.2519, 0.4712], ["O", "1a", 0.5635, 0, 0.9655], ["O", "1a", 0.9202, 0, 0.4485], ["O", "1b", 0.0655, 0.5, 0.5124], ["O", "1b", 0.3994, 0.5, 0.9856], ["O", "2c", 0.2092, 0.2093, 0.757], ["O", "2c", 0.2846, 0.2158, 0.2631], ["O", "2c", 0.7085, 0.2872, 0.6882], ["O", "2c", 0.7877, 0.3009, 0.1794]], "relaxed_in": "r²SCAN", "starting_structure": "a calculated one from the Materials Project"}, "ground_state": {"method": "r²SCAN", "program": "dft", "energy_above_hull_meV_per_atom": 8, "magnetic_order": "none"}, "notes_on_the_results": {"notes": ["Every transition is moved up by 1.09 eV, which makes the least direct gap 5.91 eV, as in HSE06. That is also its band gap.", "The transition across r²SCAN's least direct gap, at Γ, is weak: its Kane energy 2|p|²/m is 0.66 eV, as a mean over polarisations. That is summed over the 2 transitions within about 0.03 eV of the lowest. The first transition at that point whose mean Kane energy is 1 eV or more lies 0.17 eV higher.", "The polarisations' onsets lie close together: their spread, from where one reaches 1 per μm to where all do, is 0.07 eV.", "Up to 13 eV, the mean ε₂, smoothed, has a peak of 6.2 at 8.5 eV.", "Spin–orbit coupling, which is left out, narrows the least direct gap by 0.10 eV, and may move the onsets by as much.", "The onsets share the error of HSE06's gap. In our tests on crystals other than halides to which it gave 4 to 6 eV, HSE06 missed 14 measured band gaps by 0.4 eV on average, nearly always too narrow, and 28 edges of absorption by as much, either way."]}, "run_times": {"this_property": ["HSE06 single point with band energies (20 atoms, 24 k-points, bands at 5 k-points): 21 s on 16 vCPUs (AMD EPYC).", "r²SCAN single point with independent-particle optics, 2 runs (20 atoms, 72 k-points): 62 s (1 k-point for the optics, 78 empty bands) and 15 min (99 empty bands) on 4 vCPUs (AMD EPYC).", "Together these used 71 vCPU-minutes."]}}